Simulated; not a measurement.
{"step": "H in the O vacancy + H on a nearby anion → the vacancy + H₂, in a cell of charge +2", "site": "a vacancy of O", "place": "0.4 Å into the amorphous In₃GaZn₂O₈ from interface 1, amorphous In₃GaZn₂O₈ under amorphous Al₂O₃", "stack": "amorphous Al₂O₃ on amorphous In₃GaZn₂O₈", "series": ["the reactions of one O vacancy (at O216, a vacancy of O) in a stack of amorphous Al₂O₃ on amorphous In₃GaZn₂O₈, by the reagent", "the step H in the O vacancy + H on a nearby anion → the vacancy + H₂, in a cell of charge +2, at the O vacancy of amorphous In₃GaZn₂O₈ in a stack of amorphous Al₂O₃ on amorphous In₃GaZn₂O₈, by its depth at interface 1, amorphous In₃GaZn₂O₈ under amorphous Al₂O₃", "H in the O vacancy + H on a nearby anion → the vacancy + H₂, in a cell of charge +2, at the vacancy that O216 leaves in a stack of amorphous Al₂O₃ on amorphous InGa₃Zn₂O₈, and in stacks made from the same glass, by the channel's share of In among In and Ga"], "model": "The clean cell has 270 atoms and is 11.0 × 11.0 Å in the plane. It repeats 15 Å of amorphous In₃GaZn₂O₈ and 12 Å of amorphous Al₂O₃, with no vacuum. The periodic stack has 15 Å of amorphous In₃GaZn₂O₈ and 12 Å of amorphous Al₂O₃, with two abrupt interfaces and no hydrogen. Both glasses were melted and quenched together, with walls to keep their cations from mixing, on the learned potential NEP89, and then annealed on the learned potential PET-MAD, while a restraint kept the layers from polarising along the normal. This one was chosen from 8 that r²SCAN relaxed, by their energies, gaps, built-in fields and odd coordinations. It was quenched as InGaZnO₄, and In then replaced half of the Ga, evenly in depth and on the sites with more neighbours. r²SCAN aged it by keeping whichever of 882 local disturbances lowered it, and relaxed its atoms and its period at a fixed area. The glass rearranged on that replacement, with atoms moving by up to 2.1 Å, so a site may have other neighbours than in the InGaZnO₄ stack. It is one model of many possible local structures.", "method": "Plane-wave PAW DFT in our DFT code, with waves that fade out about a cutoff of 510 eV and end at 561, the one k-point (¼, ¼, ¼) and 0.01 eV of Gaussian smearing. A model of springs sketched routes for this step, with its possible partners and the sides from which they meet. A learned potential followed those, and proposed 4 routes. The meta-GGA r²SCAN took a single point at each one's top, and relaxed the ends of each, with all atoms free in a fixed lattice. It ran a climbing-image nudged elastic band of five inner images on 2 of them, and the one with about the lowest top is given, with a preference for the named bonds and for low ends. That path dipped under an end, so it was run again from the dip. The screened hybrid HSE06 then relaxed that route's ends and band again. The values in the double range-separated hybrid HISS are single points on HSE06's structures. A charge's periodic images are removed by this study's own solution of Komsa and Pasquarello's model for layered dielectrics. A band edge is the bulk's in the same functional, lined up by the potential in its layer. Every functional's start, top and end were solved with a search for lower electronic states. This is one step at one site of one model, and another mechanism can be lower. The energies have no vibrations, tunnelling or temperature.", "known_errors": "Against 10 measured activation energies of H₂'s reaction with dangling bonds and of the H's loss, with zero-point terms, HSE06 was 0.35 eV off on average (16% of their size). That missed our marks, but beat predicting no change between like cases. The others' mean misses were: HISS 0.36 eV (17%), r²SCAN 0.39 eV (18%). At the Si and Ge of a channel, its barriers counted from H₂ in the gas were on average 0.33 eV too low (21%), and its energies to free an H atom 0.48 eV too high (18%). Some of the measured barriers count from H₂ dissolved in the oxide, which could move that first error by 0.1 eV (6%) either way. Those are all in Si, SiGe, SiC or SiO₂, and no other material's, passivant's or step's energy was checked. In 162 cases drawn at random, a wider search from another seed found a top over 0.1 eV lower in r²SCAN for 11, by up to 1.05 eV (65% of its barrier). In 124 cases, VASP's r²SCAN barrier on the same structures differed by 0.01 eV on average (0.9%).", "notes": ["The two paths differ in whether In31–O218, Zn59–O138, Ga11–H271 and Ga18–O129 change, so some of the functionals' spread may come from that."], "conventions": "The reaction energy is the end's less the start's. Each is this route's own local minimum, with the reactants or the products side by side, and their lowest form can lie well under it. Atoms keep their numbers in the clean stack, but for added ones and the site's own H, which follow those, and z runs across the layers. Each near atom is given in one periodic image, so a bond may cross the cell's edge. An IAO charge is an atom's charge in our DFT code's intrinsic atomic orbitals. This thin cell's gap is wider than the bulk's, so it can hold a carrier on atoms that it would leave in a thick layer.", "bonds_in_HSE06": {"broken": ["In31–O218", "Zn47–H271", "Zn59–O138", "O112–H272"], "formed": ["Ga18–O129", "In31–O112", "Zn47–O105", "H271–H272"]}, "barrier_eV": {"HSE06": 1.14, "HISS": 1.27, "r²SCAN": 1.03}, "reverse_barrier_eV": {"HSE06": 0.56, "HISS": 0.6, "r²SCAN": 0.58}, "reaction_energy_eV": {"HSE06": 0.59, "HISS": 0.67, "r²SCAN": 0.45}, "agreement_of_the_functionals": {"spread_of_the_barrier": "0.24 eV, or 21% of HSE06's barrier", "all_give_the_reaction_energy_one_sign": true}, "paths": {"HSE06": {"distance_along_it_angstrom": [0.0, 0.86, 2.02, 3.04, 3.68, 3.69, 4.61], "uncorrected_energy_eV": [0.0, 0.05, 1.11, 0.56, 0.52, 0.52, 0.5], "lengths_angstrom": {"Ga11–H271": [2.02, 2.46, 3.02, 3.05, 3.02, 3.02, 3.56], "Ga18–O129": [2.49, 2.49, 2.34, 2.26, 2.2, 2.2, 2.16], "In31–O112": [3.2, 3.19, 3.01, 2.27, 2.24, 2.24, 2.23], "In31–O218": [2.18, 2.19, 2.23, 2.51, 2.51, 2.51, 2.52], "Zn47–O105": [3.35, 3.35, 2.94, 2.28, 2.18, 2.18, 2.18], "Zn47–H271": [1.68, 1.64, 2.0, 2.41, 2.45, 2.45, 2.47], "Zn59–O138": [2.28, 2.44, 2.76, 2.93, 2.93, 2.93, 2.95], "O112–H272": [0.96, 0.97, 1.42, 2.14, 2.18, 2.19, 2.48], "Al179–H271": [2.74, 2.57, 2.65, 2.78, 2.84, 2.84, 3.21], "H271–H272": [2.58, 2.1, 0.91, 0.75, 0.75, 0.75, 0.75]}}, "r²SCAN": {"distance_along_it_angstrom": [0.0, 0.74, 1.33, 2.09, 3.4, 3.88, 4.67], "uncorrected_energy_eV": [0.0, 0.06, 0.24, 1.0, 0.4, 0.39, 0.39], "lengths_angstrom": {"Ga11–H271": [1.94, 2.33, 2.78, 3.05, 2.98, 3.2, 3.61], "In31–O112": [3.07, 3.07, 3.07, 2.89, 2.24, 2.24, 2.24], "Zn47–O105": [3.27, 3.29, 3.19, 2.91, 2.19, 2.19, 2.2], "Zn47–H271": [1.68, 1.63, 1.63, 1.97, 2.42, 2.45, 2.45], "O112–H272": [0.96, 0.97, 0.98, 1.39, 2.23, 2.24, 2.54], "Al179–H271": [2.79, 2.59, 2.59, 2.63, 2.75, 3.06, 3.2], "H271–H272": [2.69, 2.26, 1.75, 0.94, 0.75, 0.75, 0.75]}}}, "hydrogen's_vibrations_in_r²SCAN": {"moving_atoms_with_all_others_held": ["H271", "H272"], "harmonic_modes_per_cm": {"start": [517, 641, 756, 829, 1455, 3659], "top": ["465i", 400, 536, 1202, 1371, 1796], "end": [142, 232, 452, 503, 638, 4186]}, "zero_point_energy_to_add_eV": {"barrier": {"H": -0.158, "D": -0.112}, "reverse_barrier": {"H": -0.053, "D": -0.037}, "reaction_energy": {"H": -0.106, "D": -0.075}}}, "rates": {"about": "Estimates as (kT/h) exp(−barrier/kT), with any zero-point term above, and with no entropy or tunnelling. They are for atoms that already lie as at that end, so the supply of a reactant isn't in them. A barrier under 0.15 eV has none, nor has a path with no top between its ends, or an end that is held or that lies over a dip. The isotope ratio is from the harmonic partition functions of the modes above. An error of 0.1 eV is a factor of 18 at 125 °C, and of 6 at 400 °C.", "forward at 125 °C": {"log10_per_second": {"HSE06": 0.5, "HISS": -1.2, "r²SCAN": 1.9}, "spread_in_decades": 3.1, "rate_over_that_with_D_for_every_moving_H": 4.1}, "forward at 400 °C": {"log10_per_second": {"HSE06": 5.8, "HISS": 4.8, "r²SCAN": 6.6}, "spread_in_decades": 1.8, "rate_over_that_with_D_for_every_moving_H": 2.5}, "reverse at 125 °C": {"log10_per_second": {"HSE06": 6.5, "HISS": 6.0, "r²SCAN": 6.2}, "spread_in_decades": 0.5, "rate_over_that_with_D_for_every_moving_H": 2.7}, "reverse at 400 °C": {"log10_per_second": {"HSE06": 9.4, "HISS": 9.1, "r²SCAN": 9.2}, "spread_in_decades": 0.3, "rate_over_that_with_D_for_every_moving_H": 2.2}}, "electrons_in_HSE06": {"gap of amorphous In₃GaZn₂O₈, eV": 2.26, "start": {"iao_charges": {"H271": -0.42, "H272": 0.39, "Ga11": 1.05, "Al179": 1.33, "Zn47": 1.48, "O112": -0.89}, "localised orbitals over the valence edge of amorphous In₃GaZn₂O₈": [{"eV": -0.3, "spin": "both", "filling": 1.0, "largest_shares": {"O246": 0.27, "H271": 0.15, "Zn47": 0.05}}]}, "top": {"iao_charges": {"H271": -0.29, "H272": 0.19, "Ga11": 1.12, "Al179": 1.31, "Zn47": 1.51, "O112": -1.02}, "localised orbitals over the valence edge of amorphous In₃GaZn₂O₈": [{"eV": -0.32, "spin": "both", "filling": 1.0, "largest_shares": {"O112": 0.22, "O246": 0.2, "H271": 0.14, "H272": 0.04}}]}, "end": {"iao_charges": {"H271": 0.04, "H272": -0.03, "Ga11": 1.13, "Al179": 1.29, "Zn47": 1.54, "O112": -1.03}}}, "ends_in_HSE06": {"start": [{"atom": "H271", "bonds_angstrom": {"Zn47": 1.677}}, {"atom": "H272", "bonds_angstrom": {"O112": 0.96}}, {"atom": "Ga11", "bonds_angstrom": {"O193": 1.832, "O101": 1.886, "O106": 1.892, "O264": 1.952}, "bond_angles_degrees": [80.4, 97.1, 102.0, 104.2, 116.3, 138.9]}, {"atom": "Al179", "bonds_angstrom": {"O106": 1.757, "O62": 1.778, "O134": 1.793, "O112": 1.801}, "bond_angles_degrees": [88.0, 102.7, 107.6, 108.3, 114.1, 134.8]}, {"atom": "Zn47", "bonds_angstrom": {"H271": 1.677, "O246": 1.87, "O240": 2.096, "O226": 2.12}, "bond_angles_degrees": [71.8, 108.2, 108.3, 108.5, 126.5, 128.7]}, {"atom": "O112", "bonds_angstrom": {"H272": 0.96, "Al179": 1.801, "Zn59": 2.087}, "bond_angles_degrees": [105.0, 113.4, 123.4]}], "end": [{"atom": "H271", "bonds_angstrom": {"H272": 0.752}}, {"atom": "H272", "bonds_angstrom": {"H271": 0.752}}, {"atom": "Ga11", "bonds_angstrom": {"O193": 1.805, "O106": 1.853, "O264": 1.859, "O101": 1.879}, "bond_angles_degrees": [84.3, 100.6, 107.7, 107.9, 118.0, 131.9]}, {"atom": "Al179", "bonds_angstrom": {"O112": 1.744, "O106": 1.764, "O62": 1.808, "O134": 1.811}, "bond_angles_degrees": [88.6, 107.1, 109.3, 110.3, 114.1, 125.4]}, {"atom": "Zn47", "bonds_angstrom": {"O246": 1.821, "O240": 2.008, "O226": 2.18, "O105": 2.184}, "bond_angles_degrees": [71.4, 87.3, 96.9, 110.1, 134.8, 148.0]}, {"atom": "O112", "bonds_angstrom": {"Al179": 1.744, "Zn59": 1.954, "In31": 2.226}, "bond_angles_degrees": [107.4, 114.5, 127.7]}]}, "near_atoms_in_HSE06_angstrom": {"start": {"H272": [0.57, 0.01, -0.86], "H271": [-0.97, -1.02, 0.95], "O112": [1.36, 0.37, -0.45], "Al179": [1.63, -0.21, 1.23], "Zn59": [1.38, 2.38, -1.0], "O62": [1.01, 1.15, 2.21], "O106": [1.43, -1.95, 1.26], "Zn47": [-2.45, -0.27, 1.2], "O266": [-0.35, 2.09, -2.15], "Ga11": [-0.21, -2.89, 1.11], "O85": [-1.67, -1.14, -2.54], "O193": [-0.71, -3.36, -0.59], "Zn43": [-0.26, -2.66, -2.3], "O246": [-3.37, -0.25, -0.43], "Al192": [-0.51, 1.41, 3.17], "O226": [-2.17, 1.31, 2.58], "O134": [3.26, 0.16, 1.88], "O215": [-0.51, -0.24, 3.99], "O101": [-0.94, -2.83, 2.84], "In31": [3.41, -1.82, -1.59], "Ga18": [-3.32, -1.56, -1.7], "O138": [-0.05, 4.06, -0.43], "Al164": [-1.7, -1.54, 3.8], "Al182": [2.62, 1.87, 2.85], "O130": [4.37, -0.3, -0.76], "O240": [-3.21, -0.88, 3.05], "Al149": [4.75, -0.15, 0.95], "O264": [0.28, -4.67, 1.72], "Al153": [-3.83, 0.81, 3.47], "Zn44": [-0.63, -5.21, -1.02], "O105": [-5.36, 1.3, 0.7], "Al178": [0.05, -4.18, 3.54], "O204": [-5.23, -1.48, 1.48], "O129": [-2.98, -3.41, -3.34], "O218": [4.59, -3.11, -2.89]}, "top, those over 0.1 Å from the start": {"H272": [0.0, 0.0, 0.0], "H271": [-0.78, -0.18, 0.44], "O112": [1.35, 0.22, -0.39], "Al179": [1.74, -0.24, 1.26], "Zn59": [1.5, 2.04, -1.02], "O62": [1.11, 1.15, 2.25], "Zn47": [-2.63, 0.02, 1.16], "Ga11": [-0.09, -3.05, 1.1], "Zn43": [-0.23, -2.56, -2.26], "O134": [3.35, -0.11, 2.0], "In31": [3.32, -1.74, -1.55], "Ga18": [-3.33, -1.66, -1.74], "O138": [-0.14, 4.19, -0.45], "Al182": [2.53, 2.02, 3.05], "Zn44": [-0.75, -5.13, -1.05], "O105": [-5.29, 1.22, 0.78]}, "end, those over 0.1 Å from the start": {"H272": [-0.56, 0.39, 0.12], "H271": [-1.21, 0.1, -0.12], "O112": [1.79, 0.05, -0.6], "Al179": [1.72, -0.26, 1.12], "Zn59": [1.62, 1.94, -1.09], "O62": [1.01, 1.1, 2.08], "Zn47": [-3.25, -0.08, 1.26], "O266": [-0.24, 2.11, -2.09], "Ga11": [-0.13, -3.06, 1.11], "O193": [-0.8, -3.27, -0.56], "Zn43": [-0.2, -2.58, -2.27], "O246": [-3.23, -0.37, -0.54], "In31": [3.15, -1.46, -1.49], "Ga18": [-3.25, -1.75, -1.78], "O138": [-0.14, 4.22, -0.42], "O130": [4.61, -0.26, -0.76], "Al153": [-3.86, 0.86, 3.57], "Zn44": [-0.77, -5.11, -1.02], "O105": [-5.05, 1.11, 0.95], "O204": [-5.13, -1.52, 1.51], "O129": [-2.99, -3.33, -3.23]}}, "other_routes_in_r²SCAN": ["Its top lies 0.02 eV over the given one's."], "run_times": ["r²SCAN relaxation in our DFT code (270 atoms): 64 s on 16 vCPUs (AMD EPYC).", "r²SCAN single point with a search for lower states in our DFT code, 4 runs (270 to 271 atoms): 129 to 235 s each on 16 vCPUs (AMD EPYC).", "sketches of the reaction's routes from a model of springs: 6 s on 2 vCPUs (AMD EPYC).", "searches for saddles and their ends with a learned potential, and not DFT (271 atoms): 62 s on one shared H100.", "r²SCAN single point in our DFT code, 4 runs (271 atoms): 65 to 89 s each on 16 vCPUs (AMD EPYC).", "r²SCAN relaxation of a reaction's end in our DFT code, 10 runs (271 atoms): 120 to 400 s each on 16 vCPUs (AMD EPYC).", "r²SCAN elastic band in our DFT code, 3 runs (271 atoms): 1,184 to 1,528 s each on 16 vCPUs (AMD EPYC).", "HSE06 relaxation in our DFT code (270 atoms): 32 s on one H200.", "HSE06 single point with a search for lower states in our DFT code (270 atoms): 598 s on 32 vCPUs (AMD EPYC).", "HSE06 relaxation of a reaction's end in our DFT code, 2 runs (271 atoms): 17 to 26 s each on one H200.", "HSE06 elastic band in our DFT code (271 atoms): 103 s on one H200.", "HSE06 single point with a search for lower states in our DFT code, 2 runs (271 atoms): 38 to 39 s each on one H100.", "HSE06 single point with a search for lower states in our DFT code (271 atoms): 36 s on one H200.", "HISS single point with a search for lower states in our DFT code, 3 runs (271 atoms): 52 to 68 s each on one H200.", "HISS single point with a search for lower states in our DFT code (270 atoms): 909 s on 32 vCPUs (Intel Xeon).", "r²SCAN displacements of hydrogen in our DFT code, 3 runs (271 atoms): 410 to 495 s each on 16 vCPUs (AMD EPYC)."]}